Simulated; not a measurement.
{"kind": "a ferroelectric domain wall's energy and its barrier to moving", "material": "HfO₂", "phase": "the polar orthorhombic phase (Pca2₁), with its long axis a, its polar and spacer layers of oxygen stacked along b, and its polar axis c. Its non-polar parent is taken as the cubic fluorite", "condition": "a bulk crystal strained across its polar axis, by −2% in both directions, with c relaxed, as in a film", "wall": "180° wall on (010), with the tetragonal pattern kept and the polar layers in register", "domains": "B is A under the operation (−a,b,−c) about a cation's site of the cubic fluorite. The tetragonal pattern is the oxygen columns' alternating shift along a.", "route": "As the wall moves, each oxygen stays within its own tetrahedron of cations.", "method": "Plane-wave PAW DFT at 0 K, with no applied field and no zero-point energy, in our DFT code, whose builds are named with the runs below. The main method is r²SCAN+rVV10, on whose forces the structures were relaxed. The periodic cell has 132 sites and two walls, and is 54 Å long. Its first two vectors are the single domain's, and its third was free, under that domain's own stress, so that the energies are enthalpies. The two domains were joined at a plane and relaxed, from 1 start. The learned potential PET-MAD then relaxed 15 shaken or shifted copies of one wall, and DFT tried 1 of the other forms that it found. The step is a climbing elastic band of 9 images, on which one wall moves by 4.92 Å to its next like place, everywhere at once. PET-MAD relaxed 4 starting paths, and DFT 1 of them, with steps that the potential proposed. For those starts and steps, a rough term for long-range electric fields was added to the potential. All that was done again in r²SCAN and PBEsol, each from its own relaxed crystal. The values in LDA and HSE06 are single points on the main method's structures, stretched to each one's own lattice, which tend to agree better than separate relaxations would. At this wall the LDA can favour the form halfway through a step, where it usually has no point. So its barriers, which count from a band's ends, can lie far under its highest climbs, as they did by 21 to 69% in three alloys that are rich in Zr. Our DFT code's energies are on a 4×4×1 k-mesh through Γ, where the relaxations had it shifted, at a cutoff of 540 eV (510 in HSE06). Its search for lower electronic states was on for each of those points, which were closed shells, without spin. A real wall moves far more easily, by small nuclei and with the help of heat.", "numerical_checks": "In a few early wurtzites and PbTiO₃, VASP's wall energies and barriers on the same structures lay within 3% of these. In 19 walls a search three times as wide changed no energy by over 0.1%, and lowered no barrier by over 3.4 mJ/m² (7%). In short cells of 17 wurtzites and PbTiO₃ the RPA's wall energies lay 3 to 14% over r²SCAN's, and its barriers within 9%. In AgI, CuI and CuBr its energies were 25 to 290% higher, and its barriers up to 41%. In nine fluorites its energies lay within 3%, but for the Pbca wall's, which were about 10 mJ/m² (35 to 71%) lower, and its barriers were up to 54% higher. In longer cells GaN's values moved by under 1%, and the energy and barrier of PbTiO₃'s 90° wall by 1.5 and 11%.", "series": ["The 180° wall on (010), with the tetragonal pattern kept and the polar layers in register, moving so that each oxygen stays within its own tetrahedron of cations, in bulk HfO₂ that is strained across its polar axis, changing the biaxial strain"], "lab_check": "No measured wall energy, barrier or binding energy was found for HfO₂ or ZrO₂, so these values are unchecked. Of the first twelve 180° walls calculated in Hf₀.₅Zr₀.₅O₂, the main method's lowest is the one that is locally Pbca, which is the one that has been imaged (PMC8814215). That is a weak test, since earlier calculations agree. A preprint's line scans find more La at two of HfO₂'s walls than in the domains (arXiv:2603.15041), and our mark, set beforehand, was that La paired with a vacancy binds by over 0.05 eV at more than half of the walls. It does so at four of the six that were calculated, one of them by only 0.07 eV, and the other two give no binding, since the vacancy hops. That too is weak, as it tests only a sign, and our rule for telling a hop was settled after those runs.", "wall_energy_mJ_per_m2": {"r²SCAN+rVV10": 507.5, "r²SCAN": 477.9, "PBEsol": 472.8, "LDA": 510.9, "HSE06": 460.8}, "barrier_to_one_step_mJ_per_m2": {"r²SCAN+rVV10": 50.2, "r²SCAN": 58.3, "PBEsol": 40.8, "LDA": 22.4, "HSE06": 40.9}, "agreement": "The methods agree on the sign of the wall's energy, and span 10% of the largest value. The methods agree on the sign of the barrier, and span 62% of the largest value.", "frame": "The wall lies in the xy plane, with the domain A above it and B below, and a step moves it upwards, so that B grows. From the non-polar parent, A's cations are shifted against its anions towards +x, and B's towards −x, and at a 90° wall both towards +z as well. A row is a line of atoms along x.", "in_r²SCAN+rVV10": {"single_domain": {"lattice_Å": {"a": 5.127, "b": 4.917, "c": 5.111}, "tensile_stress_GPa": {"a": -11.0, "b": -10.3, "c": 0.0}, "change_of_polarisation_as_the_wall_passes_by_Berry_phases_µC_per_cm2": 120.4}, "expansion_across_the_wall_pm": 10, "offset_of_A's_cation_lattice_from_B's_along_x_and_y_pm": [4, 0], "rows_across_the_wall": {"columns": "element, height above the wall (Å), shift along x (Å) from the middle of its four cations in the cubic parent", "rows": ["O -7.4 0.585", "O -7.4 0.594", "O -4.9 0.010", "O -4.9 0.008", "O -2.4 0.417", "O -2.4 0.536", "O 0.0 -0.001", "O 0.0 0.000", "O 2.5 -0.420", "O 2.5 -0.538", "O 4.9 -0.010", "O 4.9 -0.007", "O 7.4 -0.586", "O 7.4 -0.594"]}, "bonds_and_charges": {"about": "An ion's neighbours are the counter-ions within 1.27 times the mean of its three shortest bonds.", "in_a_domain": {"O": {"least_and_most_Bader_charge": [-1.37, -1.36]}, "Hf": {"ions_by_number_of_neighbours": {"7": 4}, "shortest_mean_longest_bond_Å": [2.009, 2.125, 2.198], "least_and_most_Bader_charge": [2.73, 2.73]}}, "within_2.9_Å_of_the_wall": {"O": {"least_and_most_Bader_charge": [-1.39, -1.34]}, "Hf": {"ions_by_number_of_neighbours": {"7": 4}, "shortest_mean_longest_bond_Å": [2.008, 2.142, 2.33], "least_and_most_Bader_charge": [2.73, 2.73]}}, "the_same_at_the_top_of_the_step": {"Hf": {"ions_by_number_of_neighbours": {"7": 4, "8": 2}, "shortest_mean_longest_bond_Å": [1.992, 2.163, 2.463], "least_and_most_Bader_charge": [2.73, 2.74]}, "O": {"least_and_most_Bader_charge": [-1.38, -1.35]}}}, "step": {"wall's_area_in_the_cell_Å2": 26.2, "images'_energies_meV": [0, 16, 55, 82, 69, 53, 69, 82, 58, 19, 0], "share_of_the_step's_dipole_by_formal_charges": [0.0, 0.06, 0.17, 0.31, 0.41, 0.5, 0.58, 0.69, 0.82, 0.93, 1.0], "furthest_move": "O, by 1.23 Å", "order": "The cell's 2 moving rows go together.", "field_that_would_tilt_every_image_below_the_start_to_first_order_MV_per_cm": 3.4}}, "in_r²SCAN": {"lattice_Å": {"a": 5.141, "b": 4.929, "c": 5.124}, "tensile_stress_GPa": {"a": -10.6, "b": -10.3, "c": 0.0}, "change_of_polarisation_as_the_wall_passes_by_Berry_phases_µC_per_cm2": 117.5}, "in_PBEsol": {"lattice_Å": {"a": 5.124, "b": 4.917, "c": 5.111}, "tensile_stress_GPa": {"a": -10.5, "b": -9.8, "c": 0.0}, "change_of_polarisation_as_the_wall_passes_by_Berry_phases_µC_per_cm2": 120.9}, "band_edges": {"about": "On the k-mesh, with the potentials lined up in the middles of the domains.", "r²SCAN+rVV10": {"gap_of_a_single_domain_eV": 4.966, "gap_of_the_cell_with_walls_eV": 4.863, "shifts_of_its_valence_and_conduction_edges_eV": [0.13, 0.02]}, "HSE06": {"gap_of_a_single_domain_eV": 6.106, "gap_of_the_cell_with_walls_eV": 5.989, "shifts_of_its_valence_and_conduction_edges_eV": [0.14, 0.03]}}, "structure_in_r²SCAN+rVV10": {"about": "The atoms within 5.5 Å of the plane where the domains were joined, in Å.", "cell": [[5.111, 0.0, 0.0], [0.0, 5.127, 0.0], [0.001, -0.001, 54.281]], "atoms": ["O 1.264 1.216 -5.162", "O 3.819 1.348 -5.162", "O 1.261 3.766 -4.747", "O 3.817 3.924 -4.747", "Hf -0.032 2.409 -3.813", "Hf 2.523 0.154 -3.813", "O 1.713 1.819 -2.771", "O 4.269 0.744 -2.771", "O 1.832 4.419 -2.171", "O 4.388 3.271 -2.171", "Hf 0.069 -0.081 -1.183", "Hf 2.625 2.644 -1.183", "O 1.274 1.164 0.005", "O 3.830 1.399 0.005", "O 1.276 3.622 0.003", "O 3.831 4.068 0.004", "Hf -0.074 2.644 1.190", "Hf 2.482 -0.082 1.191", "O 0.834 1.821 2.781", "O 3.390 0.742 2.781", "O 0.716 4.419 2.178", "O 3.272 3.269 2.178", "Hf 0.027 0.154 3.821", "Hf 2.582 2.408 3.821", "O 1.286 1.215 5.170", "O 3.842 1.347 5.170", "O 1.289 3.766 4.755", "O 3.845 3.923 4.755"]}, "run_times": ["r²SCAN+rVV10 relaxation of the unit cell in our DFT code, with starts or steps proposed by the learned potential PET-MAD, and its Berry phases, 2 runs (12 atoms): 73 to 84 s each on 8 vCPUs (AMD EPYC).", "r²SCAN+rVV10 relaxations and elastic bands of a clean wall in our DFT code, with starts or steps proposed by the learned potential PET-MAD and a rough term for long-range fields (132 atoms): 5,988 s on 16 vCPUs (AMD EPYC).", "r²SCAN+rVV10 single points in our DFT code, with a search for lower electronic states (132 atoms): 1,526 s on 16 vCPUs (AMD EPYC).", "LDA relaxation of the unit cell in our DFT code, with starts or steps proposed by the learned potential PET-MAD, and its Berry phases, 2 runs (12 atoms): 55 to 128 s each on 8 vCPUs (AMD EPYC).", "LDA single points in our DFT code, with a search for lower electronic states (132 atoms): 437 s on 16 vCPUs (AMD EPYC).", "HSE06 relaxation of the unit cell in our DFT code, with starts or steps proposed by the learned potential PET-MAD, 2 runs (12 atoms): 63 to 91 s each on 8 vCPUs (AMD EPYC, Intel Xeon).", "HSE06 single points in our DFT code, with a search for lower electronic states (132 atoms): 170 s on one H200.", "r²SCAN relaxation of the unit cell in our DFT code, with starts or steps proposed by the learned potential PET-MAD, and its Berry phases, 2 runs (12 atoms): 61 to 83 s each on 8 vCPUs (AMD EPYC).", "r²SCAN relaxations and elastic bands of a clean wall in our DFT code, with starts or steps proposed by the learned potential PET-MAD and a rough term for long-range fields (132 atoms): 7,023 s on 16 vCPUs (AMD EPYC).", "r²SCAN single points in our DFT code, with a search for lower electronic states (132 atoms): 1,668 s on 16 vCPUs (AMD EPYC).", "PBEsol relaxation of the unit cell in our DFT code, with starts or steps proposed by the learned potential PET-MAD, and its Berry phases, 2 runs (12 atoms): 63 to 74 s each on 8 vCPUs (AMD EPYC).", "PBEsol relaxations and elastic bands of a clean wall in our DFT code, with starts or steps proposed by the learned potential PET-MAD and a rough term for long-range fields (132 atoms): 5,686 s on 16 vCPUs (AMD EPYC).", "PBEsol single points in our DFT code, with a search for lower electronic states (132 atoms): 359 s on 16 vCPUs (AMD EPYC)."]}